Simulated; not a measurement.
{"property": "migration barrier of a dopant or an impurity", "host": "Si3N4", "host_structure": "β-phase", "guest": "Au", "defect": "interstitial Au", "charge": -1, "unpaired_electrons": 0, "choice_of_charge": "A rough first look in r²SCAN tried the charges +3, +1 and −1, and set aside +3, for which it had no lowest form that held its carriers. This one was taken as the lowest of the rest over part of the gap. It needn't be the stable one at a given Fermi level.", "definition": "The highest point of the lowest path that was found on which the guest can travel without end in at least one direction, counted from the defect's lowest form (a form is a relaxed local minimum), at a fixed charge and spin. As for diffusion in equilibrium, the path needn't pass through that form, though a guest that starts there has to get out of it first. The guest may take a host atom's site while that atom stays beside it (within 3.3 Å for the lowest form, unless the path has a lower one, and about 4.3 Å on the way, or 0.3 Å more in the larger cell). It leaves out the energy to form the defect, and any trapping at others.", "method": "Plane-wave PAW DFT in our DFT code, on the host's r²SCAN lattice, with the supercell fixed and all atoms free. Forms were relaxed from many starts and joined by climbing-image elastic bands, in r²SCAN at 420 eV, in 126 sites with one mean-value k-point. The search then went on from its low forms and hops in 280 sites with the Γ point. In all it took 78 relaxations and 53 bands in r²SCAN. r²SCAN's barrier is from single points on the deciding structures, at 520 eV with one mean-value k-point. HSE06's adds to each of those the change from r²SCAN to HSE06 in the 126-site cell, where both relaxed the forms and the bands. HSE06 had no search of its own. The barrier has no spin polarisation. Single points at 420 eV, with the searches' k-points, then tested the lowest form and the highest saddle against r²SCAN's triplet and, if that lay under 2.5 eV above, against a start with opposite spins. Warnings about magnetism can come from those. A charged cell has a uniform background, and no correction, which would nearly cancel in a barrier. There is no zero-point, thermal, spin–orbit or added dispersion term.", "known_errors": "Against measured barriers of interstitials, r²SCAN missed 13 in covalent semiconductors, mostly silicon, by 0.11 eV on average (at worst 0.75 too low); 5 of H, Li and He in TiO₂, SnO₂ and In₂O₃ by 0.42 eV on average (at worst 1.15 too low); and 10 loosely measured ones, most in nitrides, by 0.43 eV on average (at worst 1.15 too low). HSE06 did about as well. None was of a halogen or in HfO₂, ZrO₂ or Al₂O₃, and a measured barrier can include trapping or be along a harder direction. The search can miss a lower form or path. A second one, with other random starts and twice the effort, moved 3 of 97 barriers by over 0.1 eV. VASP, on the same structures, came within 0.02 eV of 18 r²SCAN barriers of closed-shell defects in hosts with a gap, on average, and 0.11 at worst.", "migration_barrier_eV": {"r2SCAN": 0.2, "HSE06": 0.16}, "r2SCAN_barrier_is_for_travel": "along [0 0 1]", "directions": {"about": "These are r²SCAN's as relaxed, and those by extent count from form A. Directions and planes are in the conventional cell, and stand for their equivalents, which together may span more dimensions than one path does. All but the lowest had a lighter search, and so are upper bounds.", "r2SCAN_barriers_by_extent_of_travel_eV": {"along [0 0 1]": 0.21}}, "path": {"about": "Structures and energies here are r²SCAN's as relaxed, before the final single points, and energies count from form A. A letter stands for all of a form's copies by symmetry, and a hop may be taken either way. Up to five of the lowest forms are listed, with those on the path. Other atoms than those named may lie well off their sites.", "forms": {"A": {"r2SCAN_energy_eV": 0.0, "is": "Au between the sites. Nearest to the guest are 3 Si at 2.62 Å, 3 N at 2.65 Å, 6 N at 2.92 Å and at least 6 Si at 3.09 Å."}, "B": {"r2SCAN_energy_eV": 4.52, "is": "Au 0.8 Å from a site of Si, with a displaced Si atom 2.5 Å from it. Nearest to the guest are 2 N at 1.97 to 2.01 Å."}, "C": {"r2SCAN_energy_eV": 4.9, "is": "Au 1.0 Å from a site of N, with a displaced N atom 2.8 Å from it. Nearest to the guest are 1 N at 2.09 Å and 4 Si at 2.28 to 2.48 Å."}, "D": {"r2SCAN_energy_eV": 4.93, "is": "Au between the sites, with a displaced N atom 2.8 Å from it. Nearest to the guest are 1 N at 2.13 Å, 3 Si at 2.23 to 2.40 Å and 1 N at 2.47 Å."}, "E": {"r2SCAN_energy_eV": 4.98, "is": "Au between the sites. Nearest to the guest are 2 N at 2.09 Å and 2 Si at 2.19 Å."}}, "hops": [{"hop": 1, "between": ["A", "A"], "largest_moves": "Au by 1.4 Å", "r2SCAN_energies_along_it_eV": [0.0, 0.09, 0.21, 0.09, 0.0], "is_the_highest": true}], "a_sequence_of_hops_that_repeats": [1], "at_the_highest_saddle": "Nearest to the guest are 6 N at 2.74 Å, 6 Si at 2.77 Å and at least 6 N at 3.25 Å."}, "r2SCAN_as_relaxed_by_sites_in_the_supercell_eV": {"126": 0.21, "280": 0.21, "126, for the larger cell's form and saddle": 0.21}, "structures": {"about": "The cells are the host's r²SCAN ones. The atoms are those within 4.5 Å of the guest, in Å from it, as r²SCAN relaxed them. The saddle needn't lie beside the lowest form.", "space_group": "P6_3/m (176)", "conventional_cell_ang": [[7.605, 0.0, 0.0], [-3.803, 6.587, 0.0], [0.0, 0.0, 2.906]], "supercell_ang": [[0.0, 0.0, 14.528], [15.211, 0.0, 0.0], [-7.606, 13.173, 0.0]], "lowest_form": ["Au 0.00 0.00 0.00", "Si 2.16 1.48 0.00", "Si -2.36 1.12 0.00", "Si 0.21 -2.61 0.00", "N -1.52 -2.17 0.00", "N 2.64 -0.23 0.00", "N -1.12 2.40 0.00", "N 1.42 2.08 1.47", "N 1.09 -2.27 1.47", "N -2.51 0.18 1.47", "N 1.10 -2.27 -1.48", "N -2.51 0.18 -1.48", "N 1.42 2.09 -1.48", "Si -0.21 2.72 1.45", "Si 2.46 -1.17 1.45", "Si -2.25 -1.54 1.45", "Si -0.21 2.72 -1.46", "Si 2.46 -1.17 -1.46", "Si -2.25 -1.54 -1.46", "N 2.39 -0.20 2.89", "N -1.03 2.17 2.89", "N -1.37 -1.98 2.89", "N 2.39 -0.20 -2.90", "N -1.03 2.17 -2.90", "N -1.37 -1.97 -2.90", "Si 2.22 1.54 2.90", "Si -2.44 1.15 2.90", "Si 0.22 -2.69 2.90", "Si 2.22 1.54 -2.91", "Si -2.44 1.15 -2.91", "Si 0.22 -2.69 -2.91", "N 3.78 2.19 0.00", "N -3.79 2.18 0.00", "N 0.01 -4.37 0.00"], "highest_saddle": ["Au 0.00 0.00 0.00", "N 1.14 -2.38 0.75", "N -2.63 0.20 0.75", "N 1.49 2.17 0.75", "N 2.63 -0.20 -0.75", "N -1.49 -2.17 -0.75", "N -1.14 2.38 -0.75", "Si -0.21 2.67 0.71", "Si -2.41 1.16 -0.71", "Si -2.21 -1.51 0.71", "Si 2.21 1.51 -0.71", "Si 2.41 -1.16 0.71", "Si 0.21 -2.67 -0.71", "N -1.04 2.18 2.17", "N -2.41 0.19 -2.17", "N 1.37 1.99 -2.17", "N -1.37 -1.99 2.17", "N 2.41 -0.19 2.17", "N 1.04 -2.18 -2.17", "Si -2.46 1.16 2.18", "Si -0.22 2.71 -2.18", "Si 2.24 1.55 2.18", "Si -2.24 -1.55 -2.18", "Si 0.22 -2.71 2.18", "Si 2.46 -1.16 -2.18", "N -2.40 0.21 3.63", "N 1.38 1.97 3.63", "N -1.02 2.18 -3.63", "N 1.02 -2.18 3.63", "N -1.38 -1.98 -3.63", "N 2.40 -0.21 -3.63", "N 0.00 4.40 0.74", "N -3.81 2.20 -0.74", "N -3.81 -2.20 0.74", "N 3.81 2.20 -0.74", "N 3.81 -2.20 0.74", "N 0.00 -4.40 -0.74"]}, "warnings_in_any_run_including_those_set_aside": {"cutoff_below_recommended": "The cutoff of 420 eV is below the recommended 500 eV.", "lost_moment": "An atom or the cell lost its initial magnetic moment.", "neb_end_point": "The first end point is at least 0.398 eV higher than another geometry on the same side of the energy maximum, so the barrier from this end point is underestimated."}, "run_times": ["a first look at one charge, with several r²SCAN relaxations side by side, in our DFT code (127 atoms): 594 s on 16 vCPUs (AMD EPYC).", "a stretch of the search, which is many r²SCAN relaxations and elastic bands, in our DFT code, 3 runs (127 to 281 atoms): 757 to 6,327 s each on 16 vCPUs (AMD EPYC).", "r²SCAN single point, in our DFT code, 2 runs (127 atoms): 28 to 30 s each on 16 vCPUs (AMD EPYC).", "r²SCAN single point, at the higher cutoff and on the finer mesh, in our DFT code, 2 runs (281 atoms): 52 to 61 s each on 16 vCPUs (AMD EPYC).", "relaxations in r²SCAN and then in HSE06, in our DFT code (127 atoms): 103 s on 16 vCPUs (AMD EPYC).", "elastic bands in r²SCAN and then in HSE06, with their ends' relaxations, in our DFT code (127 atoms): 304 s on 16 vCPUs (AMD EPYC).", "HSE06 single point, in our DFT code (127 atoms): 61 s on 16 vCPUs (AMD EPYC).", "r²SCAN single points that test a closed shell against spin-polarised states, in our DFT code, 3 runs (127 to 281 atoms): 58 to 147 s each on 16 vCPUs (AMD EPYC)."]}